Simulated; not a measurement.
{"property": "core-level binding energies and their shifts (XPS)", "surface": "AlN(0001), with three F for every four top Al atoms", "species": "AlMe2Cl (chlorodimethylaluminium), adsorbed whole. Its Al is bonded to 1 F of the surface; its Cl is bonded to 1 Al of the surface; 1 of its C is bonded to 1 Al of the surface. Within the slab 5 Al–F bonds opened and 1 Al–F bond formed.", "structure_from": "r²SCAN+rVV10 in our DFT code relaxed it, after a search with a learned potential. It's the lowest structure found in which the adsorbate stays whole, but the search also met a lower product of a reaction. In that functional it lies at -3.38 eV from the clean slab and the free adsorbate.", "series": ["Core levels after adsorption of the methylaluminium chlorides on AlN(0001), with three F for every four top Al atoms, changing the number of Cl", "Core levels after adsorption of compounds of Al on AlN(0001), with three F for every four top Al atoms, changing the ligands", "Core levels after adsorption of AlMe2Cl on F-ended (0001) faces of semiconductors, changing the compound", "Core levels after adsorption of AlMe2Cl on AlN(0001), changing how the surface is ended"], "slab": "The slab was cut from the bulk crystal, with 4 bilayers, and H on three in four of the back's N atoms, which fills its bands. The lowest 2 bilayers and those H are held. The top's arrangement is the lowest in DFT of several that annealing with the learned potential PET-MAD-S proposed. Here its cell has 48 N, 49 Al, 15 H, 9 F, 2 C and Cl in all, on 1.00 nm², which makes 1.00 of the added species per nm². The slab is undoped, so the field of the crystal's spontaneous polarisation isn't screened by carriers. Its lowest empty level lies at its back, which narrows its gap and can take an adsorbate's electron. In the pattern that was calculated for this cell, two F in three lean into uneven bridges.", "definition": "A binding energy is the energy that takes one electron out of that atom's core shell, with the other electrons relaxed and the nuclei held, as in the main line of an X-ray photoelectron spectrum (XPS). It counts from the clean face's vacuum level, with the substrate's own lines held where they are on the clean face, as spectra are aligned in practice. A measured spectrum counts from the sample's Fermi level, and so lies several eV lower, so it's the distances between the lines here, the substrate's included, that compare with one. A shift is this line less the other, so that a positive one is a higher binding energy. Its initial-state part is the change in the depth of the shell's Kohn–Sham level without a hole, and its final-state part is the rest, which is negative where the hole is better screened. Satellites, multiplets and vibrations are left out.", "method": "Plane-wave PAW DFT in VASP 6.6.1, in r²SCAN, HSE06 and PBEsol, all on that one structure, with a cutoff of 450 eV, real-space projectors, Gaussian smearing of 0.05 eV, the Γ point, and the Coulomb kernel cut off across the vacuum. The PAW files are N_GW, Al_GW, H, F, C and Cl_GW. Each energy is the difference of two self-consistent total energies, with and without the hole (ΔSCF). The hole is spherical and has no spin, and the rest of the core is frozen. The runs have no spin. The electron leaves the slab. Our own classical correction turns the thin slab, with a hole in every cell, into a thick solid with one hole. It treats the hole as a charge in a layered dielectric (after Komsa and Pasquarello, Phys. Rev. Lett. 110, 095505, 2013), whose permittivity is the slab's own answer to a field in r²SCAN. With a hole the bands' fillings are held, with few or no empty bands, so VASP's warnings of too few bands and of their order are expected. The energy is minimised until a step gains under 3 meV, or for at most 16 steps (twice, if those still gain over 30), in PBEsol from the ground state's orbitals, and then in each other functional from the last one's. That aims at the state which grows out of the ground state, though where the hole pulls an empty level down, electrons can drift into it. Charges are Bader's, from critic2, and count the hole's own. They're only a rough guide to a shift, since a hole makes its atom's basin swell, and the border between two atoms of one element moves easily. So a species' gain of Bader electrons overstates what the hole draws from the slab, most of all where its atom is bonded to the surface. A bond here is a distance within about 0.4 Å of the sum of two covalent radii.", "scale": "The calculation gives only differences, so each functional is made to match one measured line of each element, which no shift depends on: Al 2p3/2 at 72.7 eV from the Fermi level in aluminium (as given by Preobrajenski et al., 2021), with HSE06 made to match r²SCAN on AlCl3 gas instead; Cl 2p3/2 at 207.39 eV in HCl gas (as given by Beach, 1985); C 1s at 290.84 eV in CH4 gas (as given by Wang and Chong, 2025); F 1s at 694.31 eV in HF gas (as given by Beach, 1985); N 1s at 405.52 eV in NH3 gas (as given by Jana and Herbert, 2023). ", "known_errors": "Our lab check was on OH, water and small molecules on oxides, half of them on TiO₂. r²SCAN missed 14 measured shifts between two lines of one element in one sample by 0.30 eV on average, or 11% of their mean size (HSE06 by 0.31 eV and PBEsol by 0.29 eV), and by 1.1 at most, and had the right sign in 14 of the 14 of 0.2 eV or more. It missed 4 distances between lines of unlike elements by 0.34 eV on average, or 0.16% (HSE06 by 0.26 eV and PBEsol by 0.53 eV), and by 0.5 at most. That met our own marks. It had no case like this one, with such a species on this sort of substrate, so these values' errors may be larger. The scale of Al is set in a metallic crystal, and carries over to other materials less well. On such scales r²SCAN's binding energies of gases were off from measurements by -0.1 to +0.1 eV for Sn, -1.2 to -0.3 eV for Ti, -1.1 to -0.3 eV for Cr, +0.3 to +0.4 eV for Fe and +0.2 to +0.9 eV for Co (at most 0.3%), and no other element was tested. A distance between such a line and another element's has that error too, and shifts between like compounds should be surer. On the molecules by which we chose the PAW files, r²SCAN's shifts differed on average from those of all-electron PySCF, whose whole core relaxes, by 0.15 eV for Al (6%; 6 molecules; 0.09 eV in the final-state part alone), 0.09 eV for Cl (3%; 7 molecules; 0.03 eV in the final-state part alone), 0.05 eV for C (1%; 10 molecules; 0.03 eV in the final-state part alone), 0.03 eV for F (3%; 8 molecules; 0.01 eV in the final-state part alone) and 0.04 eV for N (1%; 8 molecules; 0.02 eV in the final-state part alone). In tests on a few insulators and semiconductors, a line moved by 0.03 eV on average and 0.16 at most with the holes twice as far apart, at the same coverage (21 holes, in PBEsol); by 0.03 eV on average and 0.10 at most with a thicker slab (9 holes, in PBEsol); by 0.01 eV on average and 0.08 at most with a finer k-mesh (15 holes, in PBEsol); by 0.03 eV on average and 0.13 at most with a cutoff of 600 eV and exact projectors (9 holes, in r²SCAN). Between our thin slabs of one compound, the distance of the substrate's own lines from each other varies by up to about 0.4 eV (0.7 in SrTiO₃). No shift of a surface species from a free molecule was checked against measurements, and such a one also has the error of the face's vacuum level. The lines are for this coverage, and include the field of the species in the other cells. In three PBEsol tests outside metals, a quarter of the coverage moved a line by 0.14 to 0.37 eV, or 14 to 27% of the species' change to the vacuum level. A line also depends on its structure: bonds 0.02 Å shorter moved one molecule's Hf 4f by 0.22 eV.", "not_calculated": "The lines of 1 further sort of atom in or beside the species.", "substrate": {"about": "Its own lines are of a hole on one atom near the clean slab's middle, which is only 5 Å under its outermost atoms, moved by their initial-state shifts to the mean of that element's atoms there.", "doubt": "This polar slab has a field of its own, which tilted the inner levels by about 0.38 eV a bilayer in a PBEsol test of one ending. That lowers the top's lines against the substrate's own by roughly 0.55 eV, which isn't taken out, and can be most of a shift.", "binding_energy_eV": {"Al 2p3/2": {"r²SCAN": 80.04, "HSE06": 80.06, "PBEsol": 79.88}, "N 1s": {"r²SCAN": 403.33, "HSE06": 403.48, "PBEsol": 403.47}}, "standard_deviation_of_those_atoms'_levels_in_r²SCAN_eV": {"Al": 0.25, "N": 0.09}, "electronic_permittivity_in_the_slab's_middle_in_r²SCAN": 4.3, "change_of_the_vacuum_level_from_the_clean_face's_in_r²SCAN_eV": 0.0}, "lines": [{"line": "Al 2p3/2", "atom": "Al1", "which_is": "Al in AlMe2Cl, bonded to 2 C and Cl, and to F of the surface", "atoms_like_it_with_itself": 1, "bond_lengths_ang": {"C": [1.91, 2.0], "Cl": [2.26], "surface F": [1.77]}, "height_over_the_clean_face's_outermost_heavy_atom_ang": 1.0, "binding_energy_eV": {"r²SCAN": 81.17, "HSE06": 81.18, "PBEsol": 80.97}, "shifts": [{"from": "the substrate's own line", "eV": {"r²SCAN": 1.13, "HSE06": 1.12, "PBEsol": 1.09}, "initial-state_part_in_r²SCAN_eV": 0.52, "final-state_part_in_r²SCAN_eV": 0.61}, {"from": "free AlMe2Cl's Al bonded to 2 C and Cl", "eV": {"r²SCAN": 0.71, "HSE06": 0.75, "PBEsol": 0.6}, "initial-state_part_in_r²SCAN_eV": 1.9, "final-state_part_in_r²SCAN_eV": -1.19}], "in_r²SCAN": {"bader_charge_without_and_with_the_hole_e": [2.37, 2.52], "species'_gain_of_bader_electrons_with_the_hole": 0.2, "correction_for_the_hole's_images_already_included_eV": 3.58}}, {"line": "Cl 2p3/2", "atom": "Cl2", "which_is": "Cl in AlMe2Cl, bonded to Al, and to Al of the surface", "atoms_like_it_with_itself": 1, "bond_lengths_ang": {"Al": [2.26], "surface Al": [2.27]}, "height_over_the_clean_face's_outermost_heavy_atom_ang": 0.5, "binding_energy_eV": {"r²SCAN": 206.22, "HSE06": 206.24, "PBEsol": 206.17}, "shifts": [{"from": "free AlMe2Cl's Cl bonded to Al", "eV": {"r²SCAN": 0.86, "HSE06": 0.91, "PBEsol": 0.8}, "initial-state_part_in_r²SCAN_eV": 2.25, "final-state_part_in_r²SCAN_eV": -1.39}], "in_r²SCAN": {"bader_charge_without_and_with_the_hole_e": [-0.81, -0.04], "species'_gain_of_bader_electrons_with_the_hole": 0.16, "correction_for_the_hole's_images_already_included_eV": 3.41}}, {"line": "C 1s", "atom": "C3", "which_is": "C in AlMe2Cl, bonded to 3 H and Al, and to Al of the surface", "atoms_like_it_with_itself": 1, "bond_lengths_ang": {"H": [1.1, 1.11, 1.11], "Al": [2.0], "surface Al": [2.1]}, "height_over_the_clean_face's_outermost_heavy_atom_ang": 0.4, "binding_energy_eV": {"r²SCAN": 290.25, "HSE06": 290.33, "PBEsol": 290.31}, "shifts": [{"from": "free AlMe2Cl's C bonded to 3 H and Al", "eV": {"r²SCAN": 0.35, "HSE06": 0.39, "PBEsol": 0.32}, "initial-state_part_in_r²SCAN_eV": 1.78, "final-state_part_in_r²SCAN_eV": -1.43}], "in_r²SCAN": {"bader_charge_without_and_with_the_hole_e": [-1.18, -1.61], "species'_gain_of_bader_electrons_with_the_hole": 0.18, "correction_for_the_hole's_images_already_included_eV": 3.42}}, {"line": "C 1s", "atom": "C4", "which_is": "C in AlMe2Cl, bonded to 3 H and Al", "atoms_like_it_with_itself": 1, "bond_lengths_ang": {"H": [1.09, 1.09, 1.09], "Al": [1.91]}, "height_over_the_clean_face's_outermost_heavy_atom_ang": 2.8, "binding_energy_eV": {"r²SCAN": 289.55, "HSE06": 289.62, "PBEsol": 289.69}, "shifts": [{"from": "free AlMe2Cl's C bonded to 3 H and Al", "eV": {"r²SCAN": -0.36, "HSE06": -0.32, "PBEsol": -0.31}, "initial-state_part_in_r²SCAN_eV": 0.46, "final-state_part_in_r²SCAN_eV": -0.82}], "in_r²SCAN": {"bader_charge_without_and_with_the_hole_e": [-0.78, -1.4], "species'_gain_of_bader_electrons_with_the_hole": 0.11, "correction_for_the_hole's_images_already_included_eV": 3.9}}, {"line": "Al 2p3/2", "atom": "Al5", "which_is": "surface Al bonded to 3 N, and to Cl of the species", "atoms_like_it_with_itself": 1, "bond_lengths_ang": {"N": [1.86, 1.87, 1.88], "species Cl": [2.27]}, "height_over_the_clean_face's_outermost_heavy_atom_ang": -1.8, "binding_energy_eV": {"r²SCAN": 80.38, "HSE06": 80.39, "PBEsol": 80.18}, "shifts": [{"from": "the substrate's own line", "eV": {"r²SCAN": 0.34, "HSE06": 0.34, "PBEsol": 0.3}, "initial-state_part_in_r²SCAN_eV": 0.23, "final-state_part_in_r²SCAN_eV": 0.11}], "in_r²SCAN": {"bader_charge_without_and_with_the_hole_e": [2.4, 2.64], "correction_for_the_hole's_images_already_included_eV": 3.13}}, {"line": "F 1s", "atom": "F6", "which_is": "surface F bonded to Al, and to Al of the species", "atoms_like_it_with_itself": 1, "bond_lengths_ang": {"Al": [1.77], "species Al": [1.77]}, "height_over_the_clean_face's_outermost_heavy_atom_ang": -0.1, "binding_energy_eV": {"r²SCAN": 693.58, "HSE06": 693.49, "PBEsol": 693.42}, "in_r²SCAN": {"bader_charge_without_and_with_the_hole_e": [-0.89, -0.07], "correction_for_the_hole's_images_already_included_eV": 3.35}}, {"line": "Al 2p3/2", "atom": "Al7", "which_is": "surface Al bonded to 3 N, and to C of the species", "atoms_like_it_with_itself": 1, "bond_lengths_ang": {"N": [1.88, 1.89, 1.92], "species C": [2.1]}, "height_over_the_clean_face's_outermost_heavy_atom_ang": -1.7, "binding_energy_eV": {"r²SCAN": 80.07, "HSE06": 80.09, "PBEsol": 79.9}, "shifts": [{"from": "the substrate's own line", "eV": {"r²SCAN": 0.03, "HSE06": 0.03, "PBEsol": 0.02}, "initial-state_part_in_r²SCAN_eV": -0.04, "final-state_part_in_r²SCAN_eV": 0.07}], "in_r²SCAN": {"bader_charge_without_and_with_the_hole_e": [2.38, 2.58], "correction_for_the_hole's_images_already_included_eV": 3.14}}, {"line": "Al 2p3/2", "atom": "Al8", "which_is": "surface Al bonded to F and 3 N", "atoms_like_it_with_itself": 1, "bond_lengths_ang": {"F": [1.66], "N": [1.9, 1.92, 1.92]}, "height_over_the_clean_face's_outermost_heavy_atom_ang": -1.7, "binding_energy_eV": {"r²SCAN": 79.81, "HSE06": 79.83, "PBEsol": 79.64}, "shifts": [{"from": "the substrate's own line", "eV": {"r²SCAN": -0.23, "HSE06": -0.23, "PBEsol": -0.24}, "initial-state_part_in_r²SCAN_eV": -0.64, "final-state_part_in_r²SCAN_eV": 0.41}], "in_r²SCAN": {"bader_charge_without_and_with_the_hole_e": [2.43, 2.77], "correction_for_the_hole's_images_already_included_eV": 3.1}}, {"line": "Al 2p3/2", "atom": "Al9", "which_is": "surface Al bonded to 3 N and F", "atoms_like_it_with_itself": 1, "bond_lengths_ang": {"N": [1.86, 1.87, 1.92], "F": [1.91]}, "height_over_the_clean_face's_outermost_heavy_atom_ang": -1.8, "binding_energy_eV": {"r²SCAN": 80.92, "HSE06": 80.97, "PBEsol": 80.71}, "shifts": [{"from": "the substrate's own line", "eV": {"r²SCAN": 0.88, "HSE06": 0.91, "PBEsol": 0.83}, "initial-state_part_in_r²SCAN_eV": 0.6, "final-state_part_in_r²SCAN_eV": 0.28}], "in_r²SCAN": {"bader_charge_without_and_with_the_hole_e": [2.43, 2.69], "correction_for_the_hole's_images_already_included_eV": 3.06}}], "agreement_of_the_functionals": {"shifts_whose_sign_they_agree_on": 8, "shifts_whose_sign_they_disagree_on": 0, "other_shifts_within_0.1_eV_of_zero_in_one_or_more": 1, "their_mean_span": "0.06 eV, or 12% of the shifts' mean size"}, "clean_face's_top_atoms'_binding_energies_in_r²SCAN_eV": ["F bonded to Al, 0.0 Å deep: 690.78", "Al bonded to 3 N and 2 F, 1.7 Å deep: 81.33", "F bonded to 2 Al, 0.5 Å deep: 692.13", "Al bonded to F and 3 N, 1.7 Å deep: 80.08", "Al bonded to F and 3 N, 1.8 Å deep: 80.69"], "structure": {"about": "In Å, with z along the outward normal. The atoms with lines are numbered, and the rest of the species and the slab's nearest atoms follow.", "cell_ang": [[10.752, 0.0, 0.0], [-5.376, 9.311, 0.0], [0.0, 0.0, 25.0]], "atoms": ["Al1 0.00 0.00 0.00", "Cl2 -2.20 0.00 -0.53", "C3 0.66 1.79 -0.60", "C4 0.33 -0.43 1.83", "Al5 -2.22 0.04 -2.79", "F6 0.49 -1.32 -1.07", "Al7 0.49 1.62 -2.69", "Al8 -4.89 -1.47 -2.69", "Al9 0.53 -4.77 -2.80", "H -0.11 2.10 0.13", "H 0.82 2.83 -0.92", "H 1.62 1.59 -0.10", "H 1.40 -0.53 2.01", "H -0.15 -1.37 2.10", "H -0.05 0.34 2.52", "F -4.86 -1.34 -1.04", "Al 0.53 -1.53 -2.83", "N -3.08 -1.52 -3.34", "N -0.50 -6.14 -3.53", "N -3.09 1.60 -3.34", "N 2.30 -4.63 -3.37", "N -0.41 0.05 -3.32", "N 2.25 1.60 -3.36", "N -0.39 3.16 -3.36", "F -4.81 -4.61 -1.09", "N -5.81 -3.01 -3.32", "F 0.86 -6.16 -1.54", "N -5.76 0.15 -3.28", "N -0.35 -3.12 -3.29", "F 3.02 0.03 -1.06", "F -1.92 3.04 -1.06", "F -1.98 -6.22 -1.16", "Al -4.89 -4.57 -2.75", "Al 0.49 -7.53 -2.80", "F 2.79 -3.11 -1.10", "N 2.30 -1.48 -3.38", "Al -3.10 -1.51 -5.22", "Al 2.29 -4.61 -5.25", "Al -2.22 -6.14 -2.81"]}, "run_times": ["the ground state of a slab in VASP, in PBEsol and then r²SCAN and then HSE06, with its answer to a field (124 atoms): 1,130 s on 16 vCPUs (Intel Xeon).", "a core hole of a slab in VASP, in PBEsol and then r²SCAN and then HSE06, 9 runs (124 atoms): 416 to 789 s each on 16 vCPUs (AMD EPYC, Intel Xeon)."]}